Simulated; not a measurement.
{"formula": "Sr3PdP4", "space_group": "Immm", "property": "optical response and colour of a metal", "method": {"name": "r²SCAN", "program": "dft", "known_error": "In our tests on 21 metals, its reflectance near 633 nm missed the measured one by 4 percentage points in the median, but by 19 to 28 in copper, TiN and AuAl₂, and in an earlier test by 38 in VN."}, "notes": ["The spectrum is that of independent particles, without local fields or spin–orbit coupling. The free electrons' damping isn't calculated, but taken as 0.1 eV. The transitions between bands are smeared by 0.1 eV, and their lifetimes, which would smooth peaks and dips, are left out.", "A reflectance is a flat surface's at normal incidence, and the colour is that of its mirror reflection in daylight. They and ε are means over polarisations. The film is free-standing and has that mean ε, and the sunlight is AM1.5G. The sphere is far smaller than the wavelength, and a value for a range is a mean over photon energy. The dip is the lowest clear local minimum from 390 to 750 nm, and its place is only rough.", "The lowest plasmon is taken as the first energy at which ε₁ rises through zero with an ε₂ under 2, or under 5 if that zero is sharp. The strongest peak of energy loss can lie far higher. Over 8 eV ε₁ often grazes zero, so the plasmon can be many eV wide, and another zero could have counted. Its energy hasn't been tested against measurement."], "values": {"unscreened_plasma_energy_of_free_electrons_eV": 1.57, "least_unscreened_plasma_energy_over_polarisations_eV": 0.83, "polarisation_of_plasmon_and_onset": "along b", "lowest_plasmon_eV": 13.54, "interband_onset_eV": null, "reflectance_percent": {"450 nm": 27, "550 nm": 30, "633 nm": 34, "650 nm": 36}, "permittivity_at_633_nm": {"ε1": 5.7, "ε2": 3.8}, "dip_in_reflectance": {"wavelength_nm": 450, "reflectance_percent": 27}, "interband_ε2": {"0.5 eV": 7.1, "0.75 eV": 3.5, "1 eV": 3.2, "1.25 eV": 8.0, "1.5 eV": 16, "2 eV": 4.0, "3 eV": 6.7, "5 eV": 7.1}, "colour_CIELAB": {"L*": 62, "a*": 1, "b*": 3, "C*": 3}, "sunlight_absorbed_by_an_opaque_piece_percent": 67, "daylight_through_a_10_nm_film_percent": 54, "width_of_hyperbolic_range_eV": 0.01, "absorption_of_a_small_sphere_in_water_um2_per_um3": {"400 to 700 nm": 12, "700 to 1350 nm": 3.0}, "mean_interband_ε2_from_800_to_2500_nm": 7.0}, "structure": {"cell": {"a": 4.677, "b": 5.513, "c": 15.255}, "sites": [["Sr", "2a", 0, 0, 0], ["Sr", "4j", 0.5, 0, 0.31], ["Pd", "2c", 0.5, 0.5, 0], ["P", "8l", 0, 0.2967, 0.382]], "relaxed_in": "r²SCAN", "starting_structure": "a calculated one from the Alexandria database"}, "ground_state": {"method": "r²SCAN", "program": "dft", "energy_above_hull_meV_per_atom": 38, "magnetic_order": "none"}, "notes_on_the_results": {"notes": ["The free electrons' plasma energy is 1.57 eV (1.3 along a, 2.2 along b and 0.8 along c). The plasmon is given for light polarised along b, where the crystal conducts best. That polarisation's ε₁ first rises through zero at 0.66 eV, but with an ε₂ of 11 that is too damped to count as a plasmon. The lowest zero that is sharp, or has little loss, is the plasmon at 13.54 eV.", "Up to 8 eV, the mean ε₂ of the transitions between bands has local peaks of 16 at 1.4 eV, 7.7 at 2.4 eV and 9.3 at 4.6 eV. For light polarised along b, the ε₂ of the transitions between bands is already over 1 at 0.3 eV, the lowest energy that is looked at, so no onset is given. A clear window, in which it stays under 1 just above the plasmon, is looked for only where the plasmon lies under 5 eV.", "At 633 nm, by axis, ε is 6.2 + 1.1i along a, −3.3 + 6.3i along b and 14 + 4.2i along c. Depending on the polarisation, it reflects 19% along a, 49% along b and 35% along c, a contrast of 30 points.", "Between 0.5 and 5 eV, a small sphere of it in water absorbs with its most prominent peak at 2.00 eV, where its cross-section for each volume is 13 μm² per μm³ and ε is −2.1 + 5.9i for the polarisation that absorbs most. By 5 eV that cross-section has risen further, to 51. The sphere's plasmon needs ε₁ near −3.5 and a small ε₂.", "From 5.57 eV to 7.04 eV, ε₁ is negative for one polarisation and positive for another, and that is the widest of several such stretches. But to count as hyperbolic it has to be larger in size than ε₂ in both, and no such range is 0.05 eV wide. Within that stretch it comes nearest at 5.89 eV, where ε is 2.7 + 6.4i along a, −2.7 + 6.4i along b and 0.86 + 6.9i along c."]}, "run_times": {"this_property": ["r²SCAN single point with independent-particle optics (8 atoms, 320 k-points, 160-point k-mesh for the optics, 110 bands, k·p interpolation between the k-points): 70 s on 4 vCPUs (AMD EPYC)."]}}